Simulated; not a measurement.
{"formula": "Al5C3N", "space_group": "P6_3mc", "property": "point defect", "of": {"defect": "Fe on Al's site", "site": ["Al", "2b", "1/3", "2/3", 0.8946]}, "method": {"name": "r²SCAN supercell at one k-point, searched from several starting structures in PBEsol, corrected for its size, and set against HSE06's band edges", "program": "VASP 6.6.1, with our DFT code for the band edges and the permittivity, and pydefect 0.10.1 for the correction", "known_error": "Twenty-nine levels of Ti to Cu, nearly all in tetrahedral semiconductors, were 0.2 eV from measured ones on average, but both in gaps of over 3.5 eV were 0.8 too high; formation energies were 0.5 eV off for Schottky and Frenkel pairs, nearly all in halides, and a like calculation of neutral oxygen vacancies was 0.8 eV off."}, "notes": ["Only the nearest neighbours are listed, so longer bonds may be left out.", "The remaining notes are on the crystal's structure and ground state.", "A real form can lie above another if it is made at high pressure or temperature. DFT can also misrank two forms, as r²SCAN puts rutile above anatase, and hcp Co above bcc.", "The gap in r²SCAN is typically 20 to 30% too narrow, by our tests."], "caution": "Some of these results are doubtful; see the notes after them.", "values": {"stable_charges": null, "transition_levels": null, "formation_energy_with_fermi_level_at_valence_band_top_eV": null, "formation_energy_with_fermi_level_in_mid_gap_eV": null}, "structure": {"cell": {"a": 3.289, "c": 21.682}, "sites": [["Al", "2a", 0, 0, 0], ["Al", "2a", 0, 0, 0.1883], ["Al", "2b", "1/3", "2/3", 0.0846], ["Al", "2b", "1/3", "2/3", 0.3028], ["Al", "2b", "1/3", "2/3", 0.8946], ["C", "2a", 0, 0, 0.0985], ["C", "2a", 0, 0, 0.3455], ["C", "2b", "1/3", "2/3", 0.9817], ["N", "2b", "1/3", "2/3", 0.218]], "relaxed_in": "r²SCAN", "starting_structure": "a measured one from the Crystallography Open Database"}, "ground_state": {"method": "r²SCAN", "program": "our DFT code", "energy_above_hull_meV_per_atom": 55, "magnetic_order": "none"}, "notes_on_the_results": {"notes": ["Charges from +1 to −3 were calculated, in a supercell of 126 atoms whose images lie 8.7 Å apart. There, at one mean-value k-point, away from Γ, VASP relaxed 26 defect structures with PBEsol, and then, with r²SCAN, the best at each charge that the defect held. A relaxation stops, often at its first step in the second functional, once it is predicted to gain under 4 meV more in the first or 8 meV in the second, and that gain is counted. One that runs out of steps may have up to 50 meV left. The size correction (after Kumagai and Oba) uses a static permittivity of 13.8 to 14.4 by axis. Of three sites it is on the one that is lowest at a charge of −1, by 1.10 and 2.49 eV in PBEsol. Its other charges were started only there, and on another site its levels may differ. Of the five sites that Al has, only three were calculated.", "The band edges are HSE06's, by our DFT code, 1.6 eV apart. Aligned by the mean electrostatic potential, HSE06's valence-band top lies 0.52 eV below r²SCAN's, and its conduction-band bottom 0.04 eV below r²SCAN's, whose gap is 1.14 eV with the supercell's settings. Unless it is said below, a deep level stays put while those edges move, so its depth changes by that edge's shift.", "The defect's levels aren't settled, since at a charge of +1, 0 and −3 a run didn't finish or didn't settle.", "The study goes on without counting those runs of the defect, so none of the numbers below is settled. As the Fermi level rises through the gap, the defect's charge goes from 0 to −1. (0/−1) isn't settled: at a charge of 0, a state that holds its hole may be missing. It isn't known whether the defect can turn positive.", "At a charge of −1, with four unpaired electrons and 89% of the atoms' spin on one Fe, it has 4 C at 1.92 to 2.33 Å, where Al had 4 C at 1.89 to 2.18 Å.", "Formation energy, not settled: 1.50 eV with the Fermi level in mid-gap (2.15 eV or less at the valence-band top and 0.69 eV at the conduction-band bottom), under the conditions of growth that favour the defect most, with chemical potentials, counted from the elements at 0 K, of −0.15 eV for Fe and −0.39 eV for Al, in equilibrium with elemental C, solid AlN from the Materials Project and solid Fe₂Al from Alexandria. These energies put the crystal 55 meV per atom above its competing phases of other formulas, so it is taken as level with them, which narrows the chemical potentials' range or fixes them.", "At a charge of +1, 0 and −3 at least one starting structure didn't settle, or rearranged the whole cell, and is left out. Where Fe has a partly filled d or f shell, its levels are less sure, since r²SCAN misplaces such a shell.", "These further numbers aren't settled. By r²SCAN's own states, at +1, 0, −1, −2 and −3, (0/−1) lies 0.00 eV inside the valence band. A carrier in a wide orbital is counted from its band edge there, and moves with it from r²SCAN to HSE06. The energy of so spread a hole depends on the cell. At its one k-point, the perfect crystal's highest filled level lies 0.10 eV below the valence-band top.", "The remaining notes are on the crystal's structure and ground state.", "Another structure of this formula, one from the Materials Project in space group P6_3/mmc, lies 9 meV per atom below the crystal."]}, "run_times": {"this_property": ["Our DFT code, r²SCAN single point (18 atoms, 98 k-points): 10 s on 4 vCPUs (AMD EPYC).", "Our DFT code, HSE06 single point (18 atoms, 128 k-points): 36 s on 16 vCPUs (AMD EPYC).", "Our DFT code, r²SCAN single point with band energies (18 atoms, 162 k-points, bands at 4 k-points): 32 s on 4 vCPUs (Intel Xeon).", "Our DFT code, r²SCAN DFPT Γ-point phonons, permittivity and Born charges with their ground state (18 atoms, 128 k-points, further k-points of its own for the field's response): 39 s on 16 vCPUs (AMD EPYC).", "pydefect, finite-size charge corrections, 22 runs: 2 to 4 s each on 4 vCPUs, summing to 52 s.", "Its runs, timed or not, include those on the perfect crystal, and any on an element, but not those behind its hull of competing phases."]}}